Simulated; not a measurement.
{"material": "amorphous SiO₂/largely crystalline HfO₂ with an oxide layer of 50% Ge and 50% Li, at 3.6×10¹⁴ cations/cm²", "family": "thinner and thicker dipole layers between amorphous silica and largely crystalline hafnia", "design": {"dopant": "Li", "codopant": "Ge", "share": 50, "cations": 4}, "added_cations_1e14_per_cm2": {"Ge": 1.81, "Li": 1.81}, "method": "Learned potentials made this structure. NEP89 quenched the two films, and PET-MAD relaxed them, and then, with every mass set to 25 u, melted the middle of the stack at 5000 K, held it at 3200 K for 4.5 ps, cooled it to 1400 K in 9 ps and then to 100 K, and relaxed it. r²SCAN at 500 eV (PAW, Γ point, dipole correction) then relaxed it for up to 12 steps, towards 0.12 eV/Å. Atoms tagged 0 stayed where the potentials put them, and those tagged 2 moved as one body. The undoped stacks' and crystalline oxides' values were calculated beforehand in the DFT code, with the same PAW files. A threshold shift is the vacuum step of a blank, which is the same stack with a layer of HfO₂, less this stack's. The blank's layer has as many cations as this one. What HSE06 adds to the blank is taken from a blank with eight. No cell was tested for whether bonds still join the silica to the hafnia.", "check_against_measurements": "At this dose the method failed its check. With La, Al and Y, mean shifts from the blank were 0.165 V off, where predicting no shift gives 0.166, though the three came out in the measured order. From the stack with no layer, which wasn't the check's zero, they were 0.05 V off. The measured values were interpolated or scaled from other doses, and the other elements and quantities are unchecked at this one. No measured shift was compared for Ge. No measured shift was compared for Li.", "limits": "There is no silicon channel, gate metal or fixed charge, and the layer was put at the interface by hand. The potentials have no explicit long-range electrostatics. PET-MAD's energies favour large dipoles more than r²SCAN's do, so it probably exaggerates differences between layers. The slab's free faces can set its gap. The melt's height is fixed by an assumed volume for each oxide, which the added thickness mostly repeats.", "note": "This is one small glass. Its step scatters from glass to glass by 0.6 to 1.2 V, depending on the layer, so only the mean of many is a prediction. A state's shares are as the DFT code divides it among the atoms, and another division would give other shares.", "zero_of_the_shifts": "The blank only adds HfO₂ to HfO₂, which should shift nothing, yet its vacuum step lies 0.21 ± 0.05 V from that of the stack with no layer, for an unknown cause. So the zero of these shifts is unsure by about that much, and those from the blank were mostly more negative than the measured ones.", "threshold_shift_of_all_cells_V": {"mean": -0.476, "standard_error": 0.076, "cells": 126, "mean_from_the_stack_with_no_layer": -0.257}, "r2SCAN": {"vacuum_step_hafnia_less_silica_eV": -0.717, "slab_gap_eV": 3.511, "highest_filled_state_shares": {"O": 0.95, "Si": 0.0, "Hf": 0.05, "Li": 0.0, "Ge": 0.0}, "lowest_empty_state_shares": {"O": 0.46, "Si": 0.0, "Hf": 0.53, "Li": 0.0, "Ge": 0.0}, "threshold_shift_V": -0.366, "largest_force_left_eV_per_angstrom": 0.09, "dopants": {"Ge": {"effective_coordination_number": 3.95, "oxygen_bond_angstrom": 1.756, "share_of_its_oxygens_on_Si": 0.38, "share_of_its_oxygens_on_Hf": 0.75}, "Li": {"effective_coordination_number": 3.41, "oxygen_bond_angstrom": 2.097, "share_of_its_oxygens_on_Si": 0.57, "share_of_its_oxygens_on_Hf": 0.43}}, "Si_O_Si_bridges": 43, "oxygens_on_one_Si": 11, "O_O_bonds": 0}, "structure_from_the_learned_potentials": {"cell_angstrom": [10.5, 10.5, 28.0], "elements": "O O Si Si Si Si O Si O O O Si O O O O O O O O Si Si Si Si O O O O O O O Si O O O O O O Si O Si O O O Si Si Si Si O O Si Si Si O O O Si O O O O O O Si Si Si O O O O O O Hf O O O Hf O Hf O O Hf Hf O Hf O O O O Hf O Hf Hf O O O O O O O O O O O O O O O O Hf O O Hf Hf O Hf O O O O Hf Hf Hf O Hf Hf Hf Hf O O O O O O Hf O O O O Hf Hf O O Hf O O Li O Li O Ge O Ge", "tags": "010000111110011101010010010000100010011011011011111011111011000100110000112111222221222122211122112221212111111212222112121212211211222112112121111111111", "positions_angstrom": [[1.488, 1.186, 7.245], [3.731, 1.511, 10.189], [5.208, 3.607, 6.589], [2.001, 6.512, 8.81], [0.108, 1.765, 7.94], [2.524, 10.424, 7.019], [8.526, 2.53, 11.019], [9.924, 2.709, 13.374], [4.102, 3.345, 12.153], [2.7, 0.889, 12.463], [4.261, 5.781, 13.211], [10.142, 4.735, 8.239], [2.964, 9.984, 8.538], [8.036, 8.013, 10.806], [4.618, 9.559, 10.594], [0.846, 2.841, 14.225], [0.076, 7.246, 5.446], [5.484, 9.098, 13.133], [6.92, 10.474, 6.458], [1.694, 2.423, 17.224], [5.449, 0.636, 6.792], [6.545, 5.991, 6.731], [5.043, 4.693, 12.254], [3.738, 6.014, 6.454], [5.057, 3.62, 8.206], [6.527, 4.507, 12.953], [7.717, 6.801, 5.975], [5.443, 2.107, 6.112], [2.614, 6.814, 5.622], [1.752, 9.341, 6.087], [2.399, 6.948, 10.319], [5.653, 4.68, 9.269], [9.348, 0.839, 7.43], [1.266, 7.563, 7.814], [2.869, 9.629, 14.422], [9.539, 5.99, 7.419], [3.376, 6.123, 8.039], [2.144, 8.707, 12.02], [8.182, 4.051, 10.563], [9.103, 8.836, 6.56], [2.096, 9.996, 13.044], [0.249, 1.802, 9.527], [10.342, 3.314, 7.459], [9.442, 10.466, 10.68], [7.582, 4.786, 14.344], [9.23, 7.217, 6.375], [3.89, 1.778, 11.8], [5.632, 10.065, 11.862], [6.668, 3.782, 10.127], [9.036, 4.307, 9.257], [9.814, 1.547, 10.816], [4.172, 0.146, 9.417], [1.38, 7.319, 11.597], [6.454, 6.226, 14.861], [8.453, 5.455, 11.326], [10.433, 7.363, 10.859], [8.999, 6.967, 11.581], [7.96, 9.428, 8.655], [0.168, 2.141, 12.042], [7.002, 10.283, 11.081], [6.523, 4.466, 6.163], [3.907, 4.44, 6.026], [3.986, 0.092, 6.272], [8.16, 9.534, 10.271], [1.427, 7.761, 6.197], [8.323, 10.082, 7.228], [9.99, 8.121, 15.331], [4.922, 5.352, 10.659], [5.176, 6.732, 6.264], [1.083, 5.178, 8.85], [6.45, 5.825, 8.382], [5.37, 0.556, 8.411], [7.343, 9.739, 18.07], [4.488, 2.549, 17.852], [7.484, 4.109, 20.732], [3.744, 9.913, 16.821], [7.441, 1.568, 15.411], [8.102, 9.81, 14.991], [7.485, 7.89, 22.111], [0.489, 6.643, 20.53], [3.984, 4.115, 20.742], [5.735, 5.225, 21.015], [3.982, 7.893, 22.117], [8.43, 7.881, 17.6], [5.735, 10.481, 21.024], [0.484, 4.114, 20.741], [9.234, 1.344, 22.504], [9.962, 2.754, 18.567], [2.233, 1.349, 22.511], [3.984, 2.645, 22.135], [5.734, 1.346, 22.501], [0.347, 0.996, 18.181], [7.958, 7.781, 15.54], [2.288, 4.882, 18.837], [2.234, 9.041, 22.548], [2.234, 3.793, 22.554], [1.198, 6.267, 12.782], [5.651, 0.909, 15.096], [9.231, 3.789, 22.553], [0.487, 9.368, 20.731], [3.977, 1.396, 20.548], [1.263, 7.789, 17.942], [2.233, 6.598, 22.495], [4.138, 7.668, 15.518], [7.483, 1.391, 20.546], [9.502, 5.746, 18.823], [7.564, 0.936, 17.265], [9.901, 1.558, 16.229], [7.229, 3.527, 15.308], [4.16, 4.453, 18.023], [0.295, 4.56, 16.284], [3.972, 6.644, 20.531], [0.403, 4.399, 18.31], [0.486, 7.891, 22.116], [5.736, 9.037, 22.543], [2.234, 10.487, 21.029], [7.484, 9.364, 20.725], [2.119, 0.275, 18.926], [0.851, 10.081, 16.543], [3.982, 9.368, 20.732], [4.935, 9.593, 15.106], [0.484, 2.644, 22.136], [3.974, 0.755, 18.302], [9.235, 6.594, 22.483], [10.143, 7.814, 18.847], [9.234, 5.225, 21.015], [2.234, 5.231, 21.02], [2.182, 8.503, 16.25], [5.638, 10.304, 18.924], [5.737, 3.791, 22.554], [9.14, 4.142, 13.554], [0.534, 10.17, 13.351], [5.732, 6.597, 22.482], [0.486, 1.396, 20.549], [7.484, 2.642, 22.132], [1.689, 6.836, 15.38], [5.715, 5.227, 18.852], [9.233, 9.034, 22.541], [9.418, 9.974, 18.838], [10.026, 10.245, 14.992], [9.236, 10.481, 21.024], [9.079, 7.2, 13.163], [7.482, 6.638, 20.528], [0.06, 6.266, 14.475], [8.954, 1.517, 13.928], [6.368, 8.827, 16.48], [7.425, 6.044, 18.627], [4.174, 4.969, 16.119], [4.184, 7.484, 10.98], [5.255, 1.074, 12.287], [4.659, 6.124, 14.925], [8.648, 5.804, 15.252], [0.617, 2.856, 15.922]]}, "structure_after_r2SCAN": {"cell_angstrom": [10.5, 10.5, 28.0], "elements": "O O Si Si Si Si O Si O O O Si O O O O O O O O Si Si Si Si O O O O O O O Si O O O O O O Si O Si O O O Si Si Si Si O O Si Si Si O O O Si O O O O O O Si Si Si O O O O O O Hf O O O Hf O Hf O O Hf Hf O Hf O O O O Hf O Hf Hf O O O O O O O O O O O O O O O O Hf O O Hf Hf O Hf O O O O Hf Hf Hf O Hf Hf Hf Hf O O O O O O Hf O O O O Hf Hf O O Hf O O Li O Li O Ge O Ge", "tags": "010000111110011101010010010000100010011011011011111011111011000100110000112111222221222122211122112221212111111212222112121212211211222112112121111111111", "positions_angstrom": [[1.488, 1.186, 7.245], [3.701, 1.481, 10.209], [5.208, 3.607, 6.589], [2.001, 6.512, 8.81], [0.108, 1.765, 7.94], [2.524, 10.424, 7.019], [8.51, 2.45, 10.947], [9.867, 2.512, 13.373], [4.055, 3.259, 12.171], [2.693, 0.771, 12.488], [4.229, 5.678, 13.2], [10.142, 4.735, 8.239], [2.964, 9.984, 8.538], [8.013, 7.923, 10.745], [4.617, 9.536, 10.562], [0.781, 2.584, 14.239], [0.076, 7.246, 5.446], [5.37, 8.963, 13.075], [6.92, 10.474, 6.458], [1.618, 2.086, 17.203], [5.449, 0.636, 6.792], [6.545, 5.991, 6.731], [5.005, 4.596, 12.242], [3.738, 6.014, 6.454], [5.057, 3.62, 8.206], [6.49, 4.372, 12.926], [7.717, 6.801, 5.975], [5.443, 2.107, 6.112], [2.614, 6.814, 5.622], [1.752, 9.341, 6.087], [2.388, 6.892, 10.329], [5.653, 4.68, 9.269], [9.348, 0.839, 7.43], [1.266, 7.563, 7.814], [2.767, 9.457, 14.426], [9.539, 5.99, 7.419], [3.376, 6.123, 8.039], [2.141, 8.602, 12.012], [8.18, 3.989, 10.545], [9.103, 8.836, 6.56], [2.049, 9.884, 13.041], [0.252, 1.761, 9.523], [10.342, 3.314, 7.459], [9.441, 10.383, 10.654], [7.529, 4.581, 14.318], [9.23, 7.217, 6.375], [3.863, 1.694, 11.825], [5.604, 9.982, 11.856], [6.674, 3.75, 10.084], [9.047, 4.31, 9.264], [9.798, 1.464, 10.785], [4.172, 0.146, 9.417], [1.341, 7.233, 11.585], [6.379, 6.021, 14.892], [8.427, 5.372, 11.351], [10.396, 7.299, 10.856], [8.954, 6.894, 11.566], [7.96, 9.428, 8.655], [0.134, 2.019, 12.029], [7.017, 10.181, 11.146], [6.523, 4.466, 6.163], [3.907, 4.44, 6.026], [3.986, 0.092, 6.272], [8.146, 9.464, 10.269], [1.427, 7.761, 6.197], [8.323, 10.082, 7.228], [9.937, 7.919, 15.289], [4.908, 5.285, 10.668], [5.176, 6.732, 6.264], [1.083, 5.178, 8.85], [6.45, 5.825, 8.382], [5.37, 0.556, 8.411], [7.21, 9.499, 18.012], [4.377, 2.276, 17.842], [7.323, 3.77, 20.687], [3.633, 9.674, 16.799], [7.375, 1.341, 15.39], [8.028, 9.622, 14.98], [7.324, 7.551, 22.066], [0.328, 6.304, 20.484], [3.823, 3.775, 20.696], [5.574, 4.886, 20.97], [3.822, 7.554, 22.072], [8.324, 7.632, 17.534], [5.574, 10.142, 20.978], [0.324, 3.774, 20.696], [9.073, 1.005, 22.459], [9.853, 2.462, 18.508], [2.072, 1.01, 22.466], [3.823, 2.306, 22.09], [5.574, 1.007, 22.456], [0.218, 0.689, 18.156], [7.878, 7.576, 15.489], [2.138, 4.584, 18.801], [2.074, 8.702, 22.503], [2.073, 3.454, 22.509], [1.146, 6.165, 12.752], [5.575, 0.698, 15.066], [9.07, 3.45, 22.508], [0.326, 9.028, 20.686], [3.816, 1.056, 20.503], [1.101, 7.53, 17.922], [2.072, 6.259, 22.45], [4.03, 7.458, 15.51], [7.322, 1.052, 20.501], [9.326, 5.45, 18.776], [7.444, 0.704, 17.247], [9.779, 1.301, 16.188], [7.179, 3.31, 15.265], [4.007, 4.168, 17.982], [0.19, 4.277, 16.273], [3.811, 6.304, 20.486], [0.241, 4.13, 18.284], [0.325, 7.552, 22.071], [5.576, 8.698, 22.498], [2.074, 10.148, 20.984], [7.324, 9.025, 20.68], [1.973, -0.055, 18.894], [0.746, 9.838, 16.507], [3.822, 9.029, 20.686], [4.82, 9.405, 15.092], [0.323, 2.305, 22.091], [3.825, 0.498, 18.301], [9.075, 6.255, 22.438], [9.984, 7.523, 18.823], [9.073, 4.886, 20.97], [2.073, 4.892, 20.975], [2.082, 8.266, 16.264], [5.495, 10.021, 18.872], [5.576, 3.452, 22.509], [9.1, 3.953, 13.52], [0.48, 10.041, 13.298], [5.572, 6.258, 22.437], [0.325, 1.057, 20.504], [7.323, 2.303, 22.087], [1.612, 6.578, 15.39], [5.557, 4.913, 18.816], [9.072, 8.695, 22.496], [9.283, 9.685, 18.799], [9.956, 10.027, 14.937], [9.075, 10.142, 20.979], [9.001, 7.124, 13.147], [7.322, 6.298, 20.482], [0.002, 6.084, 14.431], [8.875, 1.319, 13.871], [6.267, 8.608, 16.405], [7.269, 5.697, 18.578], [4.075, 4.724, 16.083], [4.1, 7.504, 11.204], [5.242, 0.995, 12.281], [4.584, 5.921, 14.942], [8.595, 5.61, 15.188], [0.537, 2.576, 15.932]]}, "run_times": ["melt and quench of 2 cells with the learned potential PET-MAD, 64 runs (153 atoms): 1,897 to 5,195 s each on 4 vCPUs (AMD EPYC, Intel Xeon).", "r²SCAN relaxation, 127 runs (153 atoms): 91 to 842 s each on 16 vCPUs (AMD EPYC, Intel Xeon).", "HSE06 single point, 4 runs (153 atoms): 380 to 517 s each on 16 vCPUs (AMD EPYC)."]}